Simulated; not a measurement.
{"formula": "Rb3V(PO4)2", "space_group": "P-3m1", "property": "relaxed structure and formation energy", "method": {"name": "r²SCAN+U (U = 1 eV on V)", "program": "dft", "known_error": "On oxides and halides with a U in our tests, it missed measured formation enthalpies by 0.03 eV per atom and volumes by 1% on average. Its competing phases and elements may have used any of our builds. Put on one zero, their energies agreed within 0.13 meV per atom in nine of ten, but about one magnetic run in fifty ended in another state."}, "notes": ["A learned potential took the relaxation's first steps, and DFT finished it. No distortion of lower symmetry was looked for, except any that an order of spins or orbitals brings, so the crystal may be unstable against one.", "The hull is built from a list of measured and predicted phases of these elements, in the same method. Most of those were relaxed by a learned potential and then loosely by DFT, which in a few left the potential's cell as it was.", "The energies of the metals with a U, and of O₂, F₂ and Cl₂, each have a shift that is fitted to measured formation enthalpies.", "A label such as Rb1 counts that element's sites, in the structure's order.", "The formation energy is relative to bcc Rb, V's fitted energy, black P (measured enthalpies usually start from red P or else from white P, which lies higher) and O₂'s fitted energy.", "Its gap is called direct or indirect in the zone of the magnetic cell, which is twice as large as the crystal's primitive cell and folds its bands.", "In our tests on oxides, the gap in r²SCAN with a U missed measured ones by 0.5 eV on average, and was about as often too wide as too narrow.", "r²SCAN+U can choose the wrong magnetic order, or give one to a crystal that really has none."], "caution": "Some of these results are doubtful; see the notes after them.", "values": {"formation_energy_eV_per_atom": -2.535, "energy_above_hull_meV_per_atom": 0, "band_gap_eV": 1.44, "gap_is_direct": false, "least_direct_gap_eV": 1.63, "density_g_per_cm3": 4.03, "volume_Å3_per_atom": 14.64, "magnetic_order": "antiferromagnetic", "kind_of_order_is_decided_in_this_method": true, "net_moment_μB_per_formula_unit": 0.0, "dimensions_of_bonding": 3, "is_polar": false, "nearest_neighbours_Å": {"P–O": 1.52, "V–O": 2.03, "Rb–O": 2.76}, "neighbours": {"Rb1": "12 O (6 at 3.25 and 6 at 3.31 Å)", "Rb2": "10 O (1 at 2.76, 6 at 2.88 and 3 at 3.31 Å) [3 more O at 3.57 Å]", "V": "6 O at 2.03 Å [VO₆ octahedron]", "P": "4 O (1 at 1.52 and 3 at 1.55 Å)", "O1": "1 P at 1.52 Å and 7 Rb (1 at 2.76, 3 at 3.25 and 3 at 3.31 Å)", "O2": "1 P at 1.55 Å, 1 V at 2.03 Å (P–O–V 164°) and 3 Rb (2 at 2.88 and 1 at 3.31 Å)"}, "shortest_distances_of_other_pairs_Å": {"Rb–P": 3.17, "Rb–Rb": 3.67, "Rb–V": 3.77}, "lowest_mixture_of_other_formulas": [{"formula": "Rb5P3O10", "space_group": "C2/c", "share_of_atoms": 0.735, "formation_energy_eV_per_atom": -2.515, "structure_is_by_analogy": true}, {"formula": "V2O3", "space_group": "C2/c", "share_of_atoms": 0.153, "formation_energy_eV_per_atom": -2.517, "structure_is_from": "the Materials Project"}, {"formula": "RbVP2O7", "space_group": "P2_1/c", "share_of_atoms": 0.112, "formation_energy_eV_per_atom": -2.606, "structure_is_from": "the Materials Project"}], "energy_above_that_mixture_meV_per_atom": -10}, "structure": {"cell": {"a": 5.432, "c": 8.023}, "sites": [["Rb", "1a", 0, 0, 0], ["Rb", "2d", "1/3", "2/3", 0.2381], ["V", "1b", 0, 0, 0.5], ["P", "2d", "1/3", "2/3", 0.705], ["O", "2d", "1/3", "2/3", 0.8947], ["O", "6i", 0.1775, 0.8225, 0.6434]], "relaxed_in": "r²SCAN+U (U = 1 eV on V)", "before_relaxation": {"source": "a calculated one from the Alexandria database", "space_group": "P-3m1", "cell": {"a": 5.498, "c": 8.188}, "sites": [["Rb", "1a", 0, 0, 0], ["Rb", "2d", "1/3", "2/3", 0.2355], ["V", "1b", 0, 0, 0.5], ["P", "2d", "1/3", "2/3", 0.7046], ["O", "2d", "1/3", "2/3", 0.8923], ["O", "6i", 0.1779, 0.8221, 0.6439]]}}, "notes_on_the_results": {"notes": ["Through its 6 O, V shares corners with 6 P. Through its 4 O, P shares corners with 3 V. That count leaves out Rb.", "Another structure of this formula, one built by analogy with a form of Na₃VP₂O₈, in space group C2/c, lies 5 meV per atom below the crystal, which counts as a tie, and has nearly the same volume.", "Occupations of the d shells' natural orbitals, out of 1 for each spin, with U = 1 eV on V: V, majority 0.99 × 2, 0.20 × 2, 0.14 and minority 0.18 × 2, 0.10, 0.08 × 2.", "The electrons with a U may settle in several states, and this is the lowest that a search found in this cell."]}, "run_times": {"relaxation_and_ground_state": ["The learned potential PET-OMat, first guess at the structure, which DFT may not use (14 atoms): 9 s on 4 vCPUs (AMD EPYC).", "r²SCAN+U single point (14 atoms, 75 k-points, spin-polarised): 39 s on 4 vCPUs (Intel Xeon).", "r²SCAN+U search for the lowest filling of the orbitals, 2 runs (spin-polarised, light settings): 37 s (28 atoms, 9 k-points) and 4.2 min (14 atoms, 18 k-points) on 4 vCPUs (Intel Xeon).", "r²SCAN+U single point, 12 runs: from 6 s (14 atoms, 36 k-points, spin-polarised, light settings) to 40 s (14 atoms, 75 k-points, spin-polarised) on 4 vCPUs (Intel Xeon), summing to 4.7 min.", "r²SCAN+U single point, 4 runs (spin-polarised): from 7 s (14 atoms, 240 k-points) to 58 s (28 atoms, 144 k-points) on 16 vCPUs, summing to 98 s.", "r²SCAN+U relaxation (14 atoms, 75 k-points, spin-polarised, 6 steps): 10 s on 16 vCPUs (Intel Xeon).", "r²SCAN+U single point with band energies, 2 runs (28 atoms, 144 k-points, spin-polarised): 65 s (bands at 75 k-points) and 91 s (bands at 63 k-points) on 16 vCPUs (Intel Xeon).", "Together these used 1.9 vCPU-hours."]}}